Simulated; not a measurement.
{"formula": "C5H11F3N2", "space_group": "P-1", "property": "band gap under pressure", "method": {"name": "r²SCAN+rVV10, from cells of slightly less and more volume with the shape and atoms relaxed, at 0 K", "program": "dft", "known_error": "In our tests of r²SCAN on nine mostly stiff crystals without moments, the gap's dE/d ln V was on average 1.0 eV from the measured one and its dE/dP 7 meV per GPa, though a soft crystal's error per GPa can be many times that."}, "notes": ["Its molecules, chains or layers are only weakly bound to one another, so the modulus, and any slope per GPa, is rough.", "The remaining notes are on the crystal's structure and ground state.", "In a crystal of molecules, the gap in r²SCAN+rVV10 was typically 35 to 45% narrower than by G₀W₀ in our tests."], "caution": "The crystal's structure or ground state is in some doubt; see the notes after the results.", "structure": {"cell": {"a": 6.925, "b": 8, "c": 8.05, "alpha": 101.41, "beta": 112.71, "gamma": 112.95}, "sites": [["C", "2i", 0.0025, 0.1189, 0.2251], ["C", "2i", 0.1731, 0.3738, 0.5547], ["C", "2i", 0.2358, 0.4914, 0.3426], ["C", "2i", 0.3472, 0.6488, 0.5162], ["C", "2i", 0.404, 0.6894, 0.8531], ["H", "2i", 0.0971, 0.9812, 0.7258], ["H", "2i", 0.1064, 0.7721, 0.1538], ["H", "2i", 0.1209, 0.8932, 0.917], ["H", "2i", 0.1362, 0.0843, 0.2155], ["H", "2i", 0.1106, 0.2735, 0.6188], ["H", "2i", 0.2184, 0.483, 0.2017], ["H", "2i", 0.2745, 0.6173, 0.8967], ["H", "2i", 0.4348, 0.8371, 0.869], ["H", "2i", 0.4512, 0.8068, 0.5593], ["H", "2i", 0.4229, 0.2992, 0.0558], ["H", "2i", 0.457, 0.0884, 0.6746], ["N", "2i", 0.129, 0.3221, 0.3703], ["N", "2i", 0.3055, 0.5722, 0.6458], ["F", "2i", 0.0713, 0.311, 0.8877], ["F", "2i", 0.331, 0.8817, 0.1903], ["F", "2i", 0.2933, 0.0579, 0.5722]], "relaxed_in": "r²SCAN+rVV10", "starting_structure": "a measured one from the Crystallography Open Database"}, "values": {"gap_slope_with_pressure_meV_per_GPa": -109, "gap_slope_with_log_volume_eV": 1.6, "least_direct_gap_slope_with_log_volume_eV": 1.63, "hydrostatic_bulk_modulus_GPa": 14.7}, "ground_state": {"method": "r²SCAN+rVV10", "program": "dft", "energy_above_hull_meV_per_atom": 186, "band_gap_eV": 4.94, "magnetic_order": "none"}, "notes_on_the_results": {"notes": ["With 2% less and more volume (steps of 0.02 in ln V), and the shape and atoms relaxed, the pressure changes by +0.32 and −0.26 GPa, which is a bulk modulus of 14.7 GPa. Each 1% of volume changes a by 0.58%, b by 0.45% and c by 0.19%, and the angles too.", "The r²SCAN+rVV10 gap changes by −31 meV when squeezed and by +33 meV when stretched, so dE/d ln V is 1.60 eV and dE/dP is −109.0 meV per GPa.", "The least direct gap changes by −32 meV when squeezed and by +33 meV when stretched, so its dE/d ln V is 1.63 eV and its dE/dP is −111.0 meV per GPa.", "The remaining notes are on the crystal's structure and ground state.", "The crystal's relaxation moved far from the starting structure.", "Its volume ends 8% smaller than in the measured structure from which it began. The calculation leaves out thermal and zero-point expansion."]}, "run_times": {"this_property": ["r²SCAN+rVV10 relaxation in a fixed cell, 11 runs (42 atoms, 120 k-points): from 12 s (1 step) to 1.8 min (7 steps) on 16 vCPUs (Intel Xeon), summing to 9.8 min.", "r²SCAN+rVV10 single point with band energies, 3 runs (42 atoms, 36 k-points, bands at 38 k-points): 16 to 19 s each on 16 vCPUs (Intel Xeon), summing to 52 s.", "Together these used 2.8 vCPU-hours."]}}